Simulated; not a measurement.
{"formula": "Cu2HgSnTeS3", "space_group": "Cm", "property": "lattice thermal conductivity", "of": {"temperature_K": 600}, "method": {"name": "the phonons' Boltzmann equation with three-phonon, four-phonon and isotope scattering but none by electrons, and wave-like tunnelling between branches, on forces from r²SCAN", "program": "The DFT code, phono3py 4.13 and FourPhonon 1.3, with our own scripts for the force constants", "known_error": "In our tests near 300 K, some in PBEsol, crystals that were too anharmonic for this method or had imaginary modes came out at 0.3 to 4 times the measured value."}, "notes": ["Te and S are ordered here on sites with like surroundings, over which a real sample may mix them at random. The conductivity is the ordered model's. Scattering by disorder is left out, so the disordered alloy's may be several times lower, above all where it mixes unlike masses.", "In r²SCAN the crystal has no gap, or one of under 0.1 eV. Heat that electrons carry, which is most of a good metal's, is left out, and so is their scattering of phonons. In our test, InAs, InSb and black phosphorus, whose calculated gaps are under 0.1 eV, came within 13% of their measured conductivities. Cu, TiC and θ-TaN came within 15% of the lattice's part in published calculations that have that scattering, but W was 4 times as high. Al was about 2 to 3.5 times as high as published even without it. TiN, HfN, TaC and NbC, which were checked for their high values, were 4 to 9 times as high as published lattice parts.", "The supercells' electrons are smeared by 0.2 eV, which weakens any anomaly that comes from the Fermi surface.", "Wavevectors q are in the reciprocal axes of the conventional cell.", "The values leave out spin–orbit coupling.", "The remaining notes are on the crystal's structure and ground state.", "r²SCAN puts Cu's and Ag's filled d levels too high, so such a compound's gap is typically 0.6 to 1.1 eV too narrow, and can close."], "caution": "Some of these results are doubtful; see the notes after them.", "values": {"conductivity_W_per_m_K": null}, "structure": {"cell": {"a": 8.133, "b": 8.127, "c": 6.918, "beta": 125.11}, "sites": [["Cu", "4b", 0, 0.2234, 0], ["Hg", "2a", 0.4889, 0, 0.4655], ["Sn", "2a", 0.9668, 0, 0.4674], ["Te", "2a", 0.3774, 0, 0.7744], ["S", "2a", 0.8794, 0, 0.7538], ["S", "4b", 0.3453, 0.2612, 0.1969]], "relaxed_in": "r²SCAN", "starting_structure": "a calculated one from the Open Quantum Materials Database"}, "ground_state": {"method": "r²SCAN", "program": "dft", "energy_above_hull_meV_per_atom": 70, "magnetic_order": "none"}, "notes_on_the_results": {"notes": ["The conductivity isn't settled, since in displacements as large as thermal motion's at 600 K the cubic forces are 34.0% of the harmonic ones, and we trust force constants of the lattice at rest only up to 30%. The fitted force constants give no imaginary phonon.", "Its phonons' widths are on average 10.1% of their frequencies, where we trust this perturbation theory only up to 8%. Without four-phonon scattering, whose calculated rates are unsure once they are so high, the mean width would be 4.9%. The solution itself came to 0.67 W/(m K), as a mean over directions. That and the figures below may be far off, and count as no values. In our tests, crystals that were too anharmonic mostly came out at 0.4 to 0.9 times their measured conductivities, but CuI at 4 times. The force constants were fitted to the forces in 178 randomly displaced supercells, without the long-range forces of Born charges, which need a gap.", "By direction, the solution came to 0.68 W/(m K) along a, 0.77 along b and 0.60 along c, and its principal values are 0.56, 0.68 and 0.77. The lowest lies along the normal to a and b.", "The heat capacity is 1.74 MJ/(m³ K). In displacements as large as classical thermal motion's, the cubic forces are 34% of the harmonic ones. The strongest bonds set that figure, which says little of a loosely held atom. Over all the modes, most of which carry little heat, the phonons' widths are on average 10.1% of their frequencies, and would be 4.9% without four-phonon scattering. Four-phonon collisions make 40% of the scattering of those that carry the heat.", "Half of the heat is carried by phonons below 23 cm⁻¹, and nine tenths below 87, in a spectrum that reaches 329 and whose widest gap runs from 188 to 216. Half is carried by free paths of over 20 nm, in modes that hold 0.34% of the heat capacity. Half is carried by phonons that are faster than 1.7 km/s, and half by those that live longer than 10 ps. These medians follow whichever modes still carry the heat, so more scattering can raise them.", "By frequency, in steps of 20 cm⁻¹ from zero, the shares of the heat are 43, 25, 12, 8, 6 and 2%, with 3% above 120. By branch, counted from the lowest at each wavevector, the first 6 carry 28, 32, 10, 6, 4 and 5%, and the other 18 together 15%.", "These are the 8 modes with the largest shares of the heat on this mesh of 1,458 wavevectors, each with its number of equivalent wavevectors, its frequency, speed and lifetime, and their joint share: branch 1 at q = (1/9, 1/9, −1/9), ×4, 12 cm⁻¹, 2.0 km/s, 47 ps, 3.3%; branch 2 at q = (1/9, 0, 0), ×2, 10 cm⁻¹, 1.8 km/s, 88 ps, 3.0%; branch 1 at q = (1/9, 1/9, 0), ×4, 13 cm⁻¹, 2.0 km/s, 40 ps, 2.9%; branch 2 at q = (0, 1/9, 0), ×2, 10 cm⁻¹, 2.2 km/s, 67 ps, 2.8%; branch 2 at q = (1/9, 1/9, 0), ×4, 16 cm⁻¹, 2.1 km/s, 36 ps, 2.7%; branch 2 at q = (1/9, 0, −1/9), ×2, 10 cm⁻¹, 1.8 km/s, 77 ps, 2.6%; branch 2 at q = (0, 1/9, 1/9), ×4, 16 cm⁻¹, 1.8 km/s, 43 ps, 2.5%; branch 2 at q = (0, 0, 1/9), ×2, 15 cm⁻¹, 2.0 km/s, 55 ps, 2.5%. The modes nearest Γ also stand for the longer waves that the mesh misses, so their shares, and those of the lowest frequencies, depend on the mesh. The four-phonon rates are sampled at random, so the lifetime and share of a mode that is scattered mostly that way can be far off.", "It would be 75% higher without four-phonon scattering, the same with one isotope of each element, and 1% lower by relaxation times, which treat every collision as resisting the flow. Tunnelling between modes gives 19% of it, or 0.13 W/(m K), which is left out of the shares of the heat above. Our own correction for the longest sound waves, which phono3py's mesh samples poorly, gives 13% of the conductivity. In grains of 100 nm, whose walls scatter every phonon, it is 0.53 W/(m K), or 79% as much. That includes 0.13 W/(m K) of tunnelling, which was calculated again with the walls' scattering added to the modes' widths. Of the heat in those grains, tunnelling aside, half is carried below 29 cm⁻¹ and nine tenths below 93, and the lowest three branches carry 59%. With tunnelling, the conductivity within such a grain is 0.54 W/(m K) along a, 0.62 along b and 0.48 along c. Tunnelling isn't calculated again for the mean values without four-phonon scattering and with one isotope of each element, but is held at 0.13 W/(m K).", "By the fitted force constants, the lowest optical mode at Γ is 38 cm⁻¹, moving the atoms mostly along b, with 55% of its kinetic energy on Hg, 21% on Cu and 18% on Te; and the lowest mode of the waves that double the cell, at q = (0, 0, 1/2), is 26 cm⁻¹, moving the atoms mostly along b, with 69% of its kinetic energy on Hg and 11% on Cu. Under 40 cm⁻¹ the fit can be off by tens of cm⁻¹, and can hide a weak instability. A mode can be low because its atoms are heavy, so these shares needn't show which atom is held most loosely.", "At 600 K its phonons are strongly damped. Heat then also shifts their frequencies, which is left out, and can change the value by a third or more.", "A separate calculation of its harmonic spectrum, by frozen waves, found no imaginary mode at its own wavevectors."]}, "run_times": {"this_property": ["Drawing of randomly displaced supercells: 2 s on 4 vCPUs (AMD EPYC).", "r²SCAN single point, 182 runs: from 13 s (24 atoms, 36 k-points) to 82 s (40 atoms, 60 k-points) on 16 vCPUs (AMD EPYC), summing to 67 min.", "phono3py and FourPhonon, phonon Boltzmann transport with three-phonon scattering and randomly sampled four-phonon processes, after a fit of force constants to given forces (8 atoms, 1,458 three-phonon q-points): 4.4 min on 16 vCPUs (AMD EPYC).", "Together these used 19 vCPU-hours."]}}